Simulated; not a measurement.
{"formula": "Sr2Mg4Zn3Al", "space_group": "P-4m2", "property": "plasma frequency and Fermi velocity", "method": {"name": "r²SCAN", "program": "The DFT code and BoltzTraP2 26.3.1", "known_error": "In our tests on 28 metals, its plasma frequencies missed the measured ones by 13% in the median and were mostly too high, most of all in the magnets Fe and FeSn, at 1.7 and 2.6 times the measured."}, "notes": ["BoltzTraP2 interpolated the bands from 550 irreducible k-points. The sums over the Fermi surface are at 300 K, without spin–orbit coupling. The plasma frequency is Drude's, unscreened. All electrons are taken to have one mean free path λ, which isn't calculated. Correlations that make electrons heavier are left out."], "structure": {"cell": {"a": 4.553, "c": 11.843}, "sites": [["Sr", "2g", 0, 0.5, 0.2545], ["Mg", "1a", 0, 0, 0], ["Mg", "1b", 0.5, 0.5, 0], ["Mg", "2g", 0, 0.5, 0.6321], ["Zn", "1c", 0.5, 0.5, 0.5], ["Zn", "2g", 0, 0.5, 0.8609], ["Al", "1d", 0, 0, 0.5]], "relaxed_in": "r²SCAN", "starting_structure": "a calculated one from the Alexandria database"}, "values": {"plasma_frequency_eV": 5.36, "rms_fermi_velocity_1e5_m_per_s": 6.99, "resistivity_times_mean_free_path_1e-16_ohm_m2": 12.6, "lowest_plasma_frequency_eV": 4.36, "highest_plasma_frequency_eV": 5.8, "resistivity_times_mean_free_path_along_best_axis_1e-16_ohm_m2": 10.6, "resistivity_times_mean_free_path_along_worst_axis_1e-16_ohm_m2": 19.6}, "ground_state": {"method": "r²SCAN", "program": "dft", "energy_above_hull_meV_per_atom": 93, "magnetic_order": "none"}, "notes_on_the_results": {"notes": ["The plasma frequency is 5.80 eV in the ab plane and 4.36 along c, with a root mean square of 5.36. On their own k-mesh, these sums have 0.55 states per eV and atom at the Fermi level.", "The resistivity times λ is 10.6 × 10⁻¹⁶ Ω m² in the ab plane and 19.6 along c, with a harmonic mean of 12.6."]}, "run_times": {"this_property": ["r²SCAN single point with band energies (10 atoms, 196 k-points, bands at 40 k-points): 13 s on 4 vCPUs (AMD EPYC).", "r²SCAN single point with band energies, 6 runs (10 atoms, 196 k-points): from 12 s (bands at 320 k-points) to 28 s (bands at 550 k-points) on 16 vCPUs, summing to 1.7 min.", "BoltzTraP2, band interpolation and Boltzmann transport, 4 runs (10 atoms, 7 bands): from 5 s (40 irreducible k-points) to 10 s (550 irreducible k-points) on 4 vCPUs (AMD EPYC), summing to 27 s.", "Together these used 30 vCPU-minutes."]}}